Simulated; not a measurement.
{"formula": "BaMnTeO6", "space_group": "P312", "property": "infrared spectrum", "method": {"name": "r²SCAN+U (U = 1.7 eV on Mn), from the harmonic vibrations at Γ and the Born charges, with those charges from Berry phases, and with the electronic permittivity in HSE06", "program": "dft", "known_error": "In our tests of r²SCAN on 200 measured infrared and Raman lines of 41 crystals, half of the frequencies were within 1.6% and nine in ten within 7%, soft ones worst, but no intensity was compared with a measurement; none of those tests was on a magnet."}, "notes": ["In our tests HSE06's electronic permittivity was 5% below the measured one in MnO, and 7 to 25% below PBEsol+U's in four oxides.", "By symmetry, the optical modes are 3A1, seen in Raman spectra alone; 5A2, seen in infrared spectra alone; and 8E, seen in both Raman and infrared spectra.", "Only a few kinds of bond are examined in naming a mode's motion, so it may also stretch others.", "The magnetic order has less symmetry than the atoms, and the modes are averaged over its domains, so any splitting that it causes is left out.", "The lines are at their harmonic, transverse frequencies. Stability away from Γ wasn't calculated. Intensities are areas, averaged over directions and for a mole of the formula as it's written. A relative one has the largest as 100, and is null where symmetry forbids the line. Brackets give the direction of the field that is absorbed. Only the main shares of the kinetic energy are given.", "The values leave out spin–orbit coupling.", "The remaining notes are on the crystal's structure and ground state.", "In our tests on oxides, the gap in r²SCAN with a U missed measured ones by 0.5 eV on average, and was about as often too wide as too narrow.", "r²SCAN+U can choose the wrong magnetic order, or give one to a crystal that really has none."], "values": {"infrared_active_lines": 13, "strongest_line_cm-1": 471, "its_intensity_km_per_mol": 2855, "total_intensity_km_per_mol": 6190, "highest_polar_longitudinal_frequency_cm-1": 716, "lines": [{"frequency_cm-1": 94, "symmetry": "E (⊥ c)", "relative_intensity": 5, "raman_active": true, "kinetic_energy": "Ba 67%"}, {"frequency_cm-1": 124, "symmetry": "A2 (∥ c)", "relative_intensity": 5, "raman_active": false, "kinetic_energy": "Ba 60%, O 27%"}, {"frequency_cm-1": 207, "symmetry": "A2 (∥ c)", "relative_intensity": 0, "raman_active": false, "kinetic_energy": "Te 47%, Mn 37%"}, {"frequency_cm-1": 218, "symmetry": "E (⊥ c)", "relative_intensity": 3, "raman_active": true, "kinetic_energy": "O 99%"}, {"frequency_cm-1": 267, "symmetry": "A2 (∥ c)", "relative_intensity": 2, "raman_active": false, "kinetic_energy": "O 78%, Mn 17%"}, {"frequency_cm-1": 302, "symmetry": "A1", "relative_intensity": null, "raman_active": true, "kinetic_energy": "O 100%"}, {"frequency_cm-1": 327, "symmetry": "E (⊥ c)", "relative_intensity": 26, "raman_active": true, "kinetic_energy": "O 79%, Te 20%"}, {"frequency_cm-1": 385, "symmetry": "E (⊥ c)", "relative_intensity": 0, "raman_active": true, "kinetic_energy": "Mn 52%, Te 25%, O 23%"}, {"frequency_cm-1": 471, "symmetry": "E (⊥ c)", "relative_intensity": 100, "raman_active": true, "kinetic_energy": "O 77%, Mn 23%", "motion": "stretches Mn–O"}, {"frequency_cm-1": 510, "symmetry": "E (⊥ c)", "relative_intensity": 28, "raman_active": true, "kinetic_energy": "O 97%", "motion": "stretches Mn–O"}, {"frequency_cm-1": 576, "symmetry": "E (⊥ c)", "relative_intensity": 12, "raman_active": true, "kinetic_energy": "O 95%", "motion": "stretches Te–O"}, {"frequency_cm-1": 576, "symmetry": "A2 (∥ c)", "relative_intensity": 4, "raman_active": false, "kinetic_energy": "O 88%", "motion": "stretches Mn–O"}, {"frequency_cm-1": 627, "symmetry": "A1", "relative_intensity": null, "raman_active": true, "kinetic_energy": "O 100%", "motion": "stretches Mn–O"}, {"frequency_cm-1": 634, "symmetry": "A2 (∥ c)", "relative_intensity": 25, "raman_active": false, "kinetic_energy": "O 69%, Mn 16%", "motion": "stretches Te–O"}, {"frequency_cm-1": 688, "symmetry": "E (⊥ c)", "relative_intensity": 6, "raman_active": true, "kinetic_energy": "O 94%", "motion": "stretches Te–O"}, {"frequency_cm-1": 694, "symmetry": "A1", "relative_intensity": null, "raman_active": true, "kinetic_energy": "O 100%", "motion": "stretches Te–O"}]}, "structure": {"cell": {"a": 5.115, "c": 5.824}, "sites": [["Ba", "1a", 0, 0, 0], ["Mn", "1d", "1/3", "2/3", 0.5], ["Te", "1f", "2/3", "1/3", 0.5], ["O", "6l", 0.0028, 0.386, 0.6854]], "relaxed_in": "r²SCAN+U (U = 1.7 eV on Mn)", "starting_structure": "a calculated one from the Alexandria database"}, "ground_state": {"method": "r²SCAN+U", "program": "dft", "energy_above_hull_meV_per_atom": 0, "magnetic_order": "antiferromagnetic"}, "notes_on_the_results": {"notes": ["The Born charges, as means over directions and each element's atoms, are 2.96 for Ba, 3.50 for Mn, 4.86 for Te and −1.89 for O. A line's dipole needn't follow from the mean Born charges, since their principal values run from 2.51 to 3.86 for Ba, from 2.02 to 4.24 for Mn, from 2.40 to 6.08 for Te and from −2.96 to −0.94 for O."]}, "run_times": {"this_property": ["r²SCAN+U finite-difference Γ-point phonons with their ground state (18 atoms, 60 k-points, spin-polarised): 4.9 min on 16 vCPUs (AMD EPYC).", "r²SCAN+U single point with Berry-phase polarisation, 28 runs (18 atoms, 120 k-points, spin-polarised): 18 to 39 s each on 16 vCPUs (AMD EPYC), summing to 13 min.", "HSE06 single point (18 atoms, 18 k-points, spin-polarised): 23 s on 16 vCPUs (AMD EPYC).", "HSE06 DFPT permittivity and Born charges with their ground state (18 atoms, 18 k-points, further k-points of its own for the field's response, spin-polarised): 2.4 min on 32 vCPUs (AMD EPYC).", "Together these used 6.1 vCPU-hours."]}}